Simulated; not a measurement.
{"formula": "Ca6PtO8", "space_group": "Fm-3m", "property": "electric field gradients and quadrupole couplings", "method": {"name": "r²SCAN", "program": "dft", "known_error": "In our tests on 74 crystals, 83 quadrupole couplings of various elements lay typically 10% from the measured ones, and within 25% four times in five, though small ones can be far off."}, "notes": ["The gradients are for atoms at rest. Vzz is the tensor's principal value of largest size. A coupling is the size of eQVzz/h, for the isotope's tabulated quadrupole moment Q (Stone, IAEA, INDC(NDS)-0833, 2021). A site's number counts its element's sites in the structure's order.", "Spin–orbit coupling is left out, which can move the gradients at and beside Pt. In our tests it moved some heavy elements' by next to nothing, and Bi's in Bi₂Se₃ by over half.", "The remaining notes are on the crystal's structure and ground state.", "In our tests on compounds of Rh, Ir, Pd, Pt or Au with oxygen or a halogen, the gap in r²SCAN was typically 30 to 50% narrower than HSE06's, which may itself be too wide.", "With spin–orbit coupling a gap in r²SCAN is usually too narrow, so it needn't be nearer the real one than the gap without."], "structure": {"cell": {"a": 9.444}, "sites": [["Ca", "24d", 0, 0.25, 0.25], ["Pt", "4a", 0, 0, 0], ["O", "8c", 0.25, 0.25, 0.25], ["O", "24e", 0.2206, 0, 0]], "relaxed_in": "r²SCAN", "starting_structure": "a guess, made by putting other elements into another crystal's structure, and relaxing or resizing it with learned potentials"}, "values": {"sites": {"Ca": {"Vzz_1e21_V_per_m2": 2.97, "asymmetry": 0.52, "isotope": "43Ca", "quadrupole_coupling_size_MHz": 2.93, "highest_NQR_line_MHz": 0.611}, "Pt": {"Vzz_1e21_V_per_m2": 0.0}, "O1": {"Vzz_1e21_V_per_m2": 0.0}, "O2": {"Vzz_1e21_V_per_m2": 12.8, "asymmetry": 0.0, "Vzz_axis": "along ⟨100⟩ (towards a neighbouring Pt)", "isotope": "17O", "quadrupole_coupling_size_MHz": 7.95, "highest_NQR_line_MHz": 2.39}}}, "ground_state": {"method": "r²SCAN", "program": "dft", "energy_above_hull_meV_per_atom": 0, "magnetic_order": "none"}, "notes_on_the_results": {"notes": ["By Löwdin's projections, O2's p orbital along the axis of Vzz holds 1.48 electrons, and the two across it 1.77 each on average. These counts move charge from anions to cations, so they compare only between sites with like neighbours, and to about 0.03 electron. In our tests such counts followed large changes of a gradient, but not always those of about 10%."]}, "run_times": {"this_property": ["r²SCAN single point with electric field gradients (15 atoms, 6×6×6 k-mesh): 7 s on 4 vCPUs (AMD EPYC).", "r²SCAN single point (15 atoms, 6×6×6 k-mesh): 8 s on 4 vCPUs (AMD EPYC).", "Together these used 60 vCPU-seconds."]}}